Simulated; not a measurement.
{"formula": "BaIr4Si4", "space_group": "I4/m", "property": "Bader charges", "method": {"name": "r²SCAN, with Bader's analysis of the density", "program": "our DFT code", "known_error": "In our tests on over 100 crystals, our DFT code's and VASP's mean charges of an element differed by 0.01 e in the median, and by about 0.3 e at most, in perchlorates, where our DFT code's match a calculation with all the electrons."}, "notes": ["A Bader charge is not an oxidation state: in a salt it's usually smaller, and in an alloy it also counts how the atoms share the space.", "Our own script averages the atoms' charges, and gives any maximum of the density on a bond between two like atoms of a non-metal or metalloid to those atoms.", "Electrons between the atoms, as in an electride, count as an atom's unless the density has a maximum there.", "The values leave out spin–orbit coupling."], "structure": {"cell": {"a": 8.825, "c": 4.076}, "sites": [["Ba", "2a", 0, 0, 0], ["Ir", "8h", 0.148, 0.4138, 0], ["Si", "8h", 0.2228, 0.6676, 0]], "relaxed_in": "r²SCAN", "starting_structure": "a calculated one from the Alexandria database"}, "values": {"mean_charges_e": {"Ba": 1.35, "Ir": -1.94, "Si": 1.6}, "mean_basin_volumes_Å3": {"Ba": 25.1, "Ir": 23.9, "Si": 9.5}}, "ground_state": {"method": "r²SCAN", "program": "our DFT code", "energy_above_hull_meV_per_atom": 30, "magnetic_order": "none"}, "run_times": {"this_property": ["Our DFT code, r²SCAN single point with Bader charges (9 atoms, 648 k-points): 43 s on 4 vCPUs (AMD EPYC)."]}}